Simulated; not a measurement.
{"formula": "In2P2O7", "space_group": "P2_1/c", "property": "band gap under pressure", "method": {"name": "r²SCAN, from cells of slightly less and more volume with the shape and atoms relaxed, at 0 K", "program": "dft", "known_error": "In our tests of r²SCAN on nine mostly stiff crystals without moments, the gap's dE/d ln V was on average 1.0 eV from the measured one and its dE/dP 7 meV per GPa, though a soft crystal's error per GPa can be many times that."}, "notes": ["The remaining notes are on the crystal's structure and ground state.", "The gap in r²SCAN is typically 20 to 30% too narrow, by our tests."], "caution": "Some of these results are doubtful; see the notes after them.", "values": {"gap_slope_with_pressure_meV_per_GPa": -53.9, "gap_slope_with_log_volume_eV": 2.71, "least_direct_gap_slope_with_log_volume_eV": 2.69, "hydrostatic_bulk_modulus_GPa": 50.3}, "structure": {"cell": {"a": 7.539, "b": 10.484, "c": 8.503, "beta": 106.08}, "sites": [["In", "4e", 0.1678, 0.1802, 0.0634], ["In", "4e", 0.2385, 0.5996, 0.2594], ["P", "4e", 0.1324, 0.5973, 0.8265], ["P", "4e", 0.4378, 0.6372, 0.6902], ["O", "4e", 0.0113, 0.0055, 0.221], ["O", "4e", 0.0743, 0.729, 0.7517], ["O", "4e", 0.1357, 0.5911, 0.0028], ["O", "4e", 0.3144, 0.6069, 0.5213], ["O", "4e", 0.3387, 0.5704, 0.8158], ["O", "4e", 0.3711, 0.0788, 0.77], ["O", "4e", 0.4553, 0.7211, 0.2322]], "relaxed_in": "r²SCAN", "starting_structure": "a measured one from the Crystallography Open Database"}, "ground_state": {"method": "r²SCAN", "program": "dft", "energy_above_hull_meV_per_atom": 40, "band_gap_eV": 4.16, "magnetic_order": "none"}, "notes_on_the_results": {"notes": ["With 2% less and more volume (steps of 0.02 in ln V), and the shape and atoms relaxed, the pressure changes by +1.05 and −0.96 GPa, which is a bulk modulus of 50.3 GPa. Each 1% of volume changes a by 0.51%, b by 0.28% and c by 0.25%, and the angles too.", "The r²SCAN gap changes by −59 meV when squeezed and by +50 meV when stretched, so dE/d ln V is 2.71 eV and dE/dP is −53.9 meV per GPa.", "The least direct gap changes by −59 meV when squeezed and by +49 meV when stretched, so its dE/d ln V is 2.69 eV and its dE/dP is −53.6 meV per GPa.", "Its elastic constants didn't settle whether the structure is mechanically stable, and these results are for it with its symmetry kept."]}, "run_times": {"this_property": ["r²SCAN relaxation in a fixed cell, 9 runs (44 atoms, 60 k-points): from 28 s (1 step) to 94 s (7 steps) on 16 vCPUs (AMD EPYC), summing to 9.2 min.", "r²SCAN single point with band energies, 3 runs (44 atoms, bands at 60 k-points): from 28 s (20 k-points) to 32 s (16 k-points) on 16 vCPUs (AMD EPYC), summing to 91 s.", "Together these used 2.8 vCPU-hours."]}}